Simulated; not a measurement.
{"film": "amorphous In–Mg–Zn oxide (In:Mg:Zn = 3:1:2)", "defect": "one added H", "series": "Added H atoms in amorphous In–Mg–Zn oxide (In:Mg:Zn = 3:1:2), from site to site", "method": "Plane-wave PAW DFT in our DFT code, at the one k-point (¼, ¼, ¼) and at the film's own fixed lattice. r²SCAN found the structures, with the middle of a smooth cutoff at 330 eV in the searches and then at 540 eV. HSE06, DD-PBE0 and HISS are single points at those structures, at 510 eV. DD-PBE0 has 1/ε∞ = 0.265 of exact exchange, by the film's calculated ε∞, and HISS is a double range-separated hybrid. An even number of electrons was relaxed without spin, and then tested for a lower magnetic state in r²SCAN, but in the hybrids only at saddles with a narrow gap. \"HSE06, relaxed\" is no single point, but has each structure converged again in HSE06. At each charge DFT relaxed starting structures about the site, and for a full shell that stayed there a learned potential proposed more. The lowest form at the site was taken, which needn't be the lowest in the cell. Where hops were searched, it then settled, step by step, into any lower minimum that it reaches with its electrons kept, either over less than 0.2 eV or, if that minimum is no hop away, by a way no higher than its lowest hop. Values are for the settled form unless they say otherwise. H was searched throughout one sphere, of radius 3.5 Å about an O, so its forms lie at different places. At +1 it's a hydroxyl. At −1 it was searched as H⁻ on metal, and separately as a hydroxyl beside two electrons that metals trap within 4.2 Å of the H, and a level takes the lower of those in each method unless it says otherwise. That second search mostly began by drawing two metals together as the O between them made way, or by making room for a lone pair on any Sn, Sb or Ge. It had no learned potential, hops or settling, so how fast its form arises is unknown, and charge 0 wasn't started from it. A formation energy has the Fermi level at the conduction edge, counts O from ½O₂ and H from ½H₂ at rest, and has Kumagai and Oba's correction for a charge's images. A level (q/q′) is the Fermi level at which those charges tie. Levels are counted from the same method's conduction edge in the perfect cell, with its atoms at rest, so a negative one is in the gap and a positive one in the band. That edge is at Γ, from a 2×2×2 mesh. Electrons that spread over more than a quarter of the atoms are the band's, and give no value. Atoms' shares and charges, lengths and harmonic wavenumbers are r²SCAN's. A free energy adds the ideal gas and three modes for each atom that comes or goes, and no other change in the film's vibrations or edges. To see whether the glass itself had relaxed, each full shell's form was undone, with any missing O put back in the best of up to 25 holes. A form one hop away wasn't, and may include such a gain. It's the end of one of the lowest few hops, and others may end lower. A metal counts as bonded to O and to H within 2.65 and 2.45 Å for In, 2.65 and 2.45 Å for Mg and 2.5 and 2.25 Å for Zn. A bond to O is broken or made if it passes that by 0.15 Å on both sides. Coordinates are in Å from the O, the vacant site, the H or the middle of two H.", "film's_making": "The film is modelled by 6 cubic and periodic cells of 162 atoms, with no surface and no hydrogen of their own. They're fully oxidised (In at +3, Mg at +2, Zn at +2), so no cation dopes them, and they have no carriers. A learned potential cooled each from a melt, at 30 K/ps from 1,900 to 700 K, at no pressure. Its cations began mixed at random, and cells so small can't show whether they would separate. 1 more of this film's cells was dropped for beginning to crystallise. r²SCAN relaxed the cells to zero pressure, though a cube keeps a shear stress, mostly of 1 to 2 GPa, and aged them: it put a vacancy (neutral, and +2) or a proton at each O, or a hydride beside each metal atom, relaxed, undid that and relaxed again, and kept forms that were over 0.04 eV lower with no O–O or metal–metal bond. A wider search can still find lower ones. A sputtered or ALD film isn't made so, and its structure may differ.", "known_errors": "A random sample of defects was repeated, across some tens of amorphous oxides of In or Sn with various other cations. At the same structures, 34 r²SCAN levels differed in VASP by 0.03 eV, and 70 formation energies by 0.05 (root mean squares; 2 and 4% of the gap). From each method's conduction edge, 136 levels lay on average 0.53 eV higher in r²SCAN than in the RPA with G₀W₀'s edge, and 0.38 higher in HSE06 (20 and 14% of G₀W₀'s gap). DD-PBE0's and HISS's differed from the RPA's by 2 and 4% of it (root mean squares), though their gaps are 19 and 23% wider. None of those was a one-electron level, or that of a hydroxyl's own search. At 16 sites in ten oxides with other cations than In, Ga and Zn, about 50% more starts were added to r²SCAN's search for a hydroxyl at −1. Fourteen kept their energy within 0.05 eV. One came out 0.09 eV higher, and one 0.74 lower, which lowers its level by about a third of r²SCAN's gap. The following tests are of the same methods in amorphous In–Ga–Zn oxides. At 34 sites r²SCAN's search was repeated with twice the effort and another seed. Of their 60 forms, 49 kept their energy within 0.05 eV. Seven came out lower, by up to 0.4 eV (about 30% of r²SCAN's gap), and four higher, by up to 0.75. Forms in five compositions were relaxed again in cells eight times as large, in r²SCAN at the lower cutoff and with no new search. Some bare vacancies then gave their electrons to the band, and fell by 0.4 to 1.5 eV (30% of r²SCAN's gap or more), so the small cell can hold forms that a film wouldn't. They were all three neutral ones whose filled level lay within 0.3 eV of the conduction edge, three of 13 from there to 0.7, and seven of nine at +1 within 0.6, but none of 13 deeper forms. With electrons kept at the defect, 39 levels moved by 0.05 eV (root mean square; 4% of that gap), and 81 formation energies by 0.06, but 20 others, in which more than five atoms move over 0.5 Å, by 0.18 (15%). Those tests were made before the hydroxyl was searched at −1. With about twice the starts its energy stayed within 0.05 eV at 17 of 24 sites, fell at six, by up to 0.3 eV (about 25% of r²SCAN's gap), and rose at one, by 0.4. A site then also starts from the whole cell's other minima, which lowered about one in eight, by a median of 0.3 eV and up to 1.2. Others may be missed by as much. In cells eight times as large, 20 forms with two electrons trapped beside one H were relaxed again too. Five of the nine whose filled level lay over r²SCAN's conduction edge or within 0.3 eV of it gave them to the band, but none of 11 deeper ones. With their electrons kept, their levels moved by 0.05 eV (root mean square; 3% of r²SCAN's gap). With the hydroxyl, 13 r²SCAN levels differed in VASP by 0.02 eV (2% of the gap), and 11 lay on average 0.57 eV over the RPA's, HSE06's 0.36 over, DD-PBE0's 0.04 under and HISS's 0.06 over (19, 12, 1 and 2% of G₀W₀'s gap). The correction for images puts its whole charge at the H, which by a model of two point charges lowers its level by about 0.02 eV.", "lab_check": "Nothing that this method gives for defects in this film has been checked against measurements. Against six measured amorphous oxides with Sn or Mg, HSE06's gaps were on average 31% too narrow, and HISS's and DD-PBE0's 12 and 15% off (root mean squares). What follows is of the same method in oxides of In, Ga and Zn alone. We found no measured thermodynamic level or formation energy of this defect in an amorphous film, so those and their trends with composition are unchecked. r²SCAN and HSE06 make H a shallow donor in crystalline ZnO, In₂O₃ and β-Ga₂O₃, as H or muonium is observed to be, while DD-PBE0 and HISS put its (+1/−1) level 0.3 eV under β-Ga₂O₃'s conduction edge. In dense amorphous InGaZnO₄ each method makes the lowest H⁺ stabler than the lowest H⁻ up to the conduction edge, in all eight cells, and in HSE06 no neutral atom was stable at any of 58 sites, as measured carriers and muons imply. A hydroxyl beside two trapped electrons, which was searched after that check, is stabler than the cell's lowest H⁺ at the edge in one of them in DD-PBE0 and HISS, and in none in r²SCAN or HSE06. With no bar set, H⁻'s filled level there (at the 50 or so sites where it stood out from the valence band) was on average 27% shallower in HSE06 than a measured state that grows with H but may be OH's, and 3 to 6% deeper in HISS and DD-PBE0. Five of hydrogen's harmonic wavenumbers in crystalline ZnO and In₂O₃ were 5.3% from measured ones in r²SCAN (root mean square, with the stretches' anharmonicity taken out), which just misses our bar of 5%. HSE06's gap of amorphous InGaZnO₄ is 21% under measured ones, and DD-PBE0's and HISS's are 8 to 9% over.", "cell": {"atoms": "In36 Mg12 Zn24 O90", "side_Å": 12.73, "film's_density_g/cm³": 5.93}, "site": "cell 3, site 73, an O that was chosen at random, apart from its cell's others", "cell's_gap_eV": {"r²SCAN": 1.0, "HSE06": 2.03, "DD-PBE0": 2.86, "HISS": 2.89, "HSE06, relaxed": 2.09}, "calculated_static_permittivity_in_the_correction": 13.3, "charges": [{"charge": "+1", "starting_structures": "53, of which 13 went to another place or bonding", "hydrogen_is": "a hydroxyl", "hydrogen": [{"nearest_O_Å": 0.978, "next_O_Å": 2.03, "between_those_O_Å": 2.91, "nearest_O's_metals": "In at 2.20 Å (6 O), In at 2.22 Å (5 O), Mg at 2.22 Å (6 O)", "Bader_charge_e": 0.59}], "from_the_chosen_site_Å": 3.28, "film's_change": {"furthest_move": "O by 0.55 Å", "move_over_0.5_Å": "1 O", "bonds_broken": "2 In–O"}, "atoms_within_3.5_Å_xyz": "H 0.00 0.00 0.00; O 0.87 -0.44 -0.01; O -1.07 1.69 0.32; In 0.87 2.39 0.55; In 1.48 -0.74 2.08; O 1.01 1.95 -1.60; In -1.08 1.71 -1.88; Mg 0.85 -2.54 -0.74; In 2.32 0.18 -1.57; O 1.44 1.50 2.43; O 0.11 -1.99 -2.63; O -0.98 -3.17 0.22; O -0.10 -1.89 2.77; O 1.73 -2.82 1.14", "H's_wavenumbers_cm⁻¹": [3486, 980, 792], "formation_energy_eV": {"r²SCAN": -0.56, "HSE06": -0.45, "DD-PBE0": -0.1, "HISS": -0.12, "HSE06, relaxed": -0.42}, "of_which_the_images'_correction_in_r²SCAN_eV": 0.1, "a_lower_form_one_hop_away": {"hop": "the proton moves to another O", "barrier_in_r²SCAN_eV": 0.64, "formation_energy_eV": {"r²SCAN": -0.81, "HSE06": -0.64, "DD-PBE0": -0.3, "HISS": -0.3, "HSE06, relaxed": -0.61}}, "to_add_for_a_free_energy_eV": {"for its H, against 0.05 bar of H₂": {"250 °C": 0.57}}}, {"charge": "0", "searched_without": "any start from the hydroxyl beside trapped electrons, which with one electron may be a form too, and the lowest", "starting_structures": "2, of which 1 gave electrons to the conduction band", "hydrogen_is": "H on metal", "hydrogen": [{"nearest_O_Å": 2.463, "its_metals": "Zn at 1.66 Å (3 O), Zn at 1.76 Å (4 O)", "Bader_charge_e": -0.3}], "from_the_chosen_site_Å": 2.35, "film's_change": {"furthest_move": "O by 0.87 Å", "move_over_0.5_Å": "2 O and 1 Zn", "bonds_broken": "2 Zn–O", "bonds_made": "1 Mg–O and 1 Zn–O"}, "formation_energy_eV": {"r²SCAN": 1.53, "HSE06": 2.03, "DD-PBE0": 2.08, "HISS": 2.29}}, {"charge": "−1", "searched_as": "H⁻ on metal", "starting_structures": "45, of which 3 went to another place or bonding and 6 gave electrons to the conduction band", "hydrogen_is": "H on metal", "hydrogen": [{"nearest_O_Å": 2.459, "its_metals": "Zn at 1.59 Å (3 O), Zn at 1.75 Å (4 O)", "Bader_charge_e": -0.42}], "from_the_chosen_site_Å": 2.26, "film's_change": {"furthest_move": "O by 0.87 Å", "move_over_0.5_Å": "2 O and 1 Zn", "bonds_broken": "2 Zn–O", "bonds_made": "1 Mg–O and 1 Zn–O"}, "atoms_within_3.5_Å_xyz": "H 0.00 0.00 0.00; Zn 1.45 0.52 0.40; Zn -1.30 0.65 -0.97; Zn 0.48 -1.88 1.25; O -0.16 -0.06 -2.45; O -1.24 -1.14 1.89; O -2.38 0.91 0.71; O 1.87 -0.63 1.87; O 0.61 -2.58 -0.63; O 1.50 2.44 0.35; In -1.47 0.88 2.60; Mg -2.90 -1.02 0.74; O 3.08 0.48 -0.84; O -1.41 2.68 -1.13; O -2.93 -0.75 -1.34; Zn 0.51 3.11 -1.25; In 2.02 0.49 -2.73", "H's_wavenumbers_cm⁻¹": [1765, 887, 584], "highest_filled_Kohn–Sham_level_with_over_8%_on_H,_where_near_or_over_the_valence_edge_eV": {"r²SCAN": -0.71, "HSE06": -1.66, "DD-PBE0": -2.47, "HISS": -2.44, "HSE06, relaxed": -1.73}, "formation_energy_eV": {"r²SCAN": 0.73, "HSE06": 0.58, "DD-PBE0": 0.22, "HISS": 0.21, "HSE06, relaxed": 0.55}, "of_which_the_images'_correction_in_r²SCAN_eV": 0.09, "to_add_for_a_free_energy_eV": {"for its H, against 0.05 bar of H₂": {"100 °C": 0.32}}}, {"charge": "−1", "searched_as": "a hydroxyl beside two trapped electrons", "starting_structures": "97, of which 63 gave electrons to the conduction band, 7 went to another place or bonding and 8 trapped their charge elsewhere in the film", "hydrogen_is": "a hydroxyl", "hydrogen": [{"nearest_O_Å": 1.009, "next_O_Å": 1.61, "between_those_O_Å": 2.61, "nearest_O's_metals": "Zn at 2.01 Å (4 O), Zn at 2.01 Å (4 O), In at 2.39 Å (6 O)", "Bader_charge_e": 0.61}], "trapped_electrons": {"of_the_highest_filled_level": "In with 4 O has 20% (and gains 0.65 e), In with 5 O has 9% (and gains 0.30 e)", "closest_of_those_metals": "In–In at 3.07 Å, against 3.30 in the perfect film"}, "from_the_chosen_site_Å": 1.64, "film's_change": {"furthest_move": "O by 1.31 Å", "move_over_0.5_Å": "2 O", "bonds_broken": "2 In–O", "bonds_made": "1 Zn–O"}, "atoms_within_3.5_Å_xyz": "H 0.00 0.00 0.00; O 0.02 1.01 -0.08; O 0.14 -1.55 0.39; Zn 1.23 1.38 1.49; Zn -1.90 1.57 -0.01; O 1.45 -0.78 -1.99; Zn 0.10 -1.13 2.35; In -0.66 -1.43 -2.12; In 1.76 1.41 -1.66; In 2.09 -2.01 -0.35; O 2.84 1.35 0.19; Mg -1.32 -2.84 0.69; O 1.41 0.18 2.88; O -1.61 -0.31 2.89; O -3.36 0.17 -0.33; O -2.10 -2.57 -1.09", "H's_wavenumbers_cm⁻¹": [2825, 1158, 1105], "trapped_electrons'_Kohn–Sham_level_eV": {"r²SCAN": 0.17, "HSE06": -0.2, "DD-PBE0": -0.9, "HISS": -0.5, "HSE06, relaxed": -0.45}, "formation_energy_eV": {"r²SCAN": 1.04, "HSE06": 0.78, "DD-PBE0": 0.46, "HISS": 0.64, "HSE06, relaxed": 0.73}, "of_which_the_images'_correction_in_r²SCAN_eV": 0.09, "to_add_for_a_free_energy_eV": {"for its H, against 0.05 bar of H₂": {"100 °C": 0.43}}, "relaxed_at_+1,_in_r²SCAN_at_the_lower_cutoff": {"over_the_form_given_at_+1_eV": 0.33, "film's_furthest_atom_from_its_first_place_Å": 1.07}}], "level_(+1/−1)_from_the_conduction_edge_eV": {"r²SCAN": 0.64, "HSE06": 0.52, "DD-PBE0": 0.16, "HISS": 0.17, "HSE06, relaxed": 0.48}, "that_level_with_each_form_at_−1_eV": {"searched as H⁻ on metal": {"r²SCAN": 0.64, "HSE06": 0.52, "DD-PBE0": 0.16, "HISS": 0.17, "HSE06, relaxed": 0.48}, "searched as a hydroxyl beside two trapped electrons": {"r²SCAN": 0.8, "HSE06": 0.62, "DD-PBE0": 0.28, "HISS": 0.38, "HSE06, relaxed": 0.57}}, "that_level_with_the_lower_forms_one_hop_away_eV": {"r²SCAN": 0.77, "HSE06": 0.61, "DD-PBE0": 0.26, "HISS": 0.26, "HSE06, relaxed": 0.58}, "stable_charge_at_the_conduction_edge,_before_any_hop": {"r²SCAN": "+1", "HSE06": "+1", "DD-PBE0": "+1", "HISS": "+1", "HSE06, relaxed": "+1"}, "those_methods_agree_on_it": true, "notes": ["At charge 0, in relaxed HSE06, the electrons lie in the conduction band, so there is no value.", "At charge 0, the program warns of gap_may_close in relaxed HSE06.", "At charge 0, relaxing in HSE06 led to another structure, with a move of 1.8 Å, so that has no value.", "In the second form at −1, in r²SCAN and HSE06, the highest filled level lies over the conduction edge or within 0.3 eV of it, so in a larger cell the band may take its electrons."], "note_on_the_runs": "A run of rough relaxations has up to four, with the time of all and the steps of the longest.", "run_times": ["rough r²SCAN relaxations of a search, in our DFT code, 58 runs (162 to 163 atoms): 84 to 3,250 s each on 4 vCPUs (AMD EPYC, Intel Xeon).", "relaxations with a learned potential, and not DFT, 2 runs (163 atoms): 3 s each on one shared H100.", "r²SCAN relaxation and single point, in our DFT code, 6 runs (162 to 163 atoms): 155 to 710 s each on 8 vCPUs (AMD EPYC, Intel Xeon).", "single points in HSE06, DD-PBE0, HISS, with the search for lower states, in our DFT code, 4 runs (163 atoms): 44 to 136 s each on one H100.", "HSE06 relaxation and single point, in our DFT code, 4 runs (163 atoms): 23 to 75 s each on one H100.", "r²SCAN force constants by finite differences, in our DFT code, 3 runs (163 atoms): 272 to 343 s each on 8 vCPUs (AMD EPYC, Intel Xeon).", "the molecule H₂ in each method, in our DFT code (2 atoms): 104 s on one H200.", "single points in HSE06, DD-PBE0, HISS, with the search for lower states, in our DFT code (162 atoms): 712 s on 16 vCPUs (AMD EPYC).", "HSE06 relaxation and single point, in our DFT code (162 atoms): 355 s on 16 vCPUs (AMD EPYC).", "single points in r²SCAN, HSE06, DD-PBE0, HISS, with the search for lower states, in our DFT code (162 atoms): 4,771 s on 32 vCPUs (Intel Xeon).", "single points in HSE06, with the search for lower states, in our DFT code (162 atoms): 46 s on one H100."]}